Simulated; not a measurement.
{"formula": "La2NiPd3Ge4", "space_group": "P-4m2", "property": "optical response and colour of a metal", "method": {"name": "r²SCAN", "program": "dft", "known_error": "In our tests on 21 metals, its reflectance near 633 nm missed the measured one by 4 percentage points in the median, but by 19 to 28 in copper, TiN and AuAl₂, and in an earlier test by 38 in VN."}, "notes": ["The spectrum is that of independent particles, without local fields or spin–orbit coupling. The free electrons' damping isn't calculated, but taken as 0.1 eV. The transitions between bands are smeared by 0.1 eV, and their lifetimes, which would smooth peaks and dips, are left out.", "A reflectance is a flat surface's at normal incidence, and the colour is that of its mirror reflection in daylight. They and ε are means over polarisations. The film is free-standing and has that mean ε, and the sunlight is AM1.5G. The sphere is far smaller than the wavelength, and a value for a range is a mean over photon energy.", "r²SCAN misplaces the f levels of La, so the transitions from or to them are unreliable.", "The lowest plasmon is taken as the first energy at which ε₁ rises through zero with an ε₂ under 2, or under 5 if that zero is sharp. The strongest peak of energy loss can lie far higher. Over 8 eV ε₁ often grazes zero, so the plasmon can be many eV wide, and another zero could have counted. Its energy hasn't been tested against measurement."], "values": {"unscreened_plasma_energy_of_free_electrons_eV": 4.53, "least_unscreened_plasma_energy_over_polarisations_eV": 3.13, "polarisation_of_plasmon_and_onset": "across c", "lowest_plasmon_eV": 13.34, "interband_onset_eV": null, "reflectance_percent": {"450 nm": 42, "550 nm": 49, "633 nm": 51, "650 nm": 51}, "permittivity_at_633_nm": {"ε1": -2.6, "ε2": 13}, "interband_ε2": {"0.5 eV": 68, "0.75 eV": 41, "1 eV": 26, "1.25 eV": 21, "1.5 eV": 15, "2 eV": 13, "3 eV": 8.2, "5 eV": 7.6}, "plasmonic_quality_−ε1/ε2_at_633_nm": 0.2, "colour_CIELAB": {"L*": 75, "a*": -1, "b*": 8, "C*": 8}, "sunlight_absorbed_by_an_opaque_piece_percent": 41, "daylight_through_a_10_nm_film_percent": 36, "width_of_hyperbolic_range_eV": 0.0, "absorption_of_a_small_sphere_in_water_um2_per_um3": {"400 to 700 nm": 23, "700 to 1350 nm": 7.0}, "mean_interband_ε2_from_800_to_2500_nm": 32}, "structure": {"cell": {"a": 4.353, "c": 10.029}, "sites": [["La", "2g", 0, 0.5, 0.248], ["Ni", "1a", 0, 0, 0], ["Pd", "1b", 0.5, 0.5, 0], ["Pd", "2g", 0, 0.5, 0.6289], ["Ge", "1c", 0.5, 0.5, 0.5], ["Ge", "1d", 0, 0, 0.5], ["Ge", "2g", 0, 0.5, 0.8801]], "relaxed_in": "r²SCAN", "starting_structure": "a calculated one from the Alexandria database"}, "ground_state": {"method": "r²SCAN", "program": "dft", "energy_above_hull_meV_per_atom": 37, "magnetic_order": "none"}, "notes_on_the_results": {"notes": ["The free electrons' plasma energy is 4.53 eV (5.1 across c and 3.1 along c). The plasmon is given for light polarised across c, where the crystal conducts best. That polarisation's ε₁ first rises through zero at 2.96 eV, but with an ε₂ of 7.2 that is too damped to count as a plasmon. The lowest zero that is sharp, or has little loss, is the plasmon at 13.34 eV.", "For light polarised across c, the ε₂ of the transitions between bands is already over 1 at 0.3 eV, the lowest energy that is looked at, so no onset is given. A clear window, in which it stays under 1 just above the plasmon, is looked for only where the plasmon lies under 5 eV.", "At 633 nm, depending on the polarisation, it reflects 54% across c and 44% along c, a contrast of 10 points.", "The absorption of a small sphere of it in water has no strong, clear peak between 0.5 and 5 eV, but rises to 53 μm² per μm³ by 5 eV. The sphere's plasmon needs ε₁ near −3.5 and a small ε₂.", "From 2.05 eV to 2.96 eV, ε₁ is negative for one polarisation and positive for another, and that is the widest of several such stretches. But to count as hyperbolic it has to be larger in size than ε₂ in both, and no such range is 0.05 eV wide. Within that stretch it comes nearest at 2.68 eV, where ε is −2.5 + 9.0i across c and 2.6 + 9.0i along c."]}, "run_times": {"this_property": ["r²SCAN single point with independent-particle optics (10 atoms, 294 k-points, 147-point k-mesh for the optics, 178 bands, k·p interpolation between the k-points): 98 s on 4 vCPUs (AMD EPYC)."]}}